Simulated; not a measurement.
{"formula": "La3HfN4", "space_group": "Pmn2_1", "property": "band gap", "method": {"name": "HSE06, without phonons or spin–orbit coupling", "program": "dft", "known_error": "In our tests HSE06 left no gap in two magnets that are measured to have one of about 1 eV or more."}, "notes": ["The calculation keeps the crystal's symmetry, so it could miss a gap that needs orbitals or charges to order, or atoms to pair."], "caution": "The crystal's structure or ground state is in some doubt; see the notes after the results.", "values": {"band_gap_eV": 0.0}, "structure": {"cell": {"a": 8.047, "b": 6.905, "c": 5.696}, "sites": [["La", "2a", 0, 0.1679, 0], ["La", "4b", 0.2481, 0.6665, 0.005], ["Hf", "2a", 0, 0.8356, 0.5245], ["N", "2a", 0, 0.1331, 0.4413], ["N", "2a", 0, 0.8452, 0.8832], ["N", "4b", 0.2165, 0.6894, 0.4408]], "relaxed_in": "r²SCAN", "starting_structure": "a calculated one from the Alexandria database"}, "ground_state": {"method": "r²SCAN", "program": "dft", "energy_above_hull_meV_per_atom": 77, "band_gap_eV": 0.0, "band_gap_with_spin_orbit_eV": 0.0, "magnetic_order": "ferromagnetic", "kind_of_order_is_decided_in_this_method": false}, "notes_on_the_results": {"notes": ["The valence and conduction bands overlap, by at least 0.26 eV.", "It isn't counted as a half-metal in HSE06: the minority spin has a gap of 2.43 eV, but the Fermi level lies at or beyond its upper edge.", "The remaining notes are on the crystal's structure and ground state.", "The magnetic order is undecided, since a rougher run with opposed spins, which are slight within the atomic spheres, ended near or below parallel spins and wasn't followed up. DFT often gives a metal weak moments that the real one lacks, so this one's may not be real."]}, "run_times": {"this_property": ["HSE06 single point with band energies (16 atoms, 54 k-points, bands at 7 k-points, spin-polarised): 3.7 min on 16 vCPUs (Intel Xeon)."]}}